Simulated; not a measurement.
{"formula": "Hf6NiSb2", "space_group": "P-62m", "property": "optical response and colour of a metal", "method": {"name": "r²SCAN", "program": "dft", "known_error": "In our tests on 21 metals, its reflectance near 633 nm missed the measured one by 4 percentage points in the median, but by 19 to 28 in copper, TiN and AuAl₂, and in an earlier test by 38 in VN."}, "notes": ["The spectrum is that of independent particles, without local fields or spin–orbit coupling. The free electrons' damping isn't calculated, but taken as 0.1 eV. The transitions between bands are smeared by 0.1 eV, and their lifetimes, which would smooth peaks and dips, are left out.", "A reflectance is a flat surface's at normal incidence, and the colour is that of its mirror reflection in daylight. They and ε are means over polarisations. The film is free-standing and has that mean ε, and the sunlight is AM1.5G. The sphere is far smaller than the wavelength, and a value for a range is a mean over photon energy.", "The lowest plasmon is taken as the first energy at which ε₁ rises through zero with an ε₂ under 2, or under 5 if that zero is sharp. The strongest peak of energy loss can lie far higher. Over 8 eV ε₁ often grazes zero, so the plasmon can be many eV wide, and another zero could have counted. Its energy hasn't been tested against measurement."], "caution": "Some of these results are doubtful; see the notes after them.", "values": {"unscreened_plasma_energy_of_free_electrons_eV": 3.34, "least_unscreened_plasma_energy_over_polarisations_eV": 1.39, "polarisation_of_plasmon_and_onset": "along c", "lowest_plasmon_eV": 18.23, "interband_onset_eV": null, "reflectance_percent": {"450 nm": 47, "550 nm": 49, "633 nm": 53, "650 nm": 55}, "permittivity_at_633_nm": {"ε1": -0.13, "ε2": 19}, "interband_ε2": {"0.5 eV": 25, "0.75 eV": 32, "1 eV": 28, "1.25 eV": 28, "1.5 eV": 29, "2 eV": 18, "3 eV": 14, "5 eV": 10}, "plasmonic_quality_−ε1/ε2_at_633_nm": 0.01, "colour_CIELAB": {"L*": 76, "a*": 0, "b*": 3, "C*": 3}, "sunlight_absorbed_by_an_opaque_piece_percent": 46, "daylight_through_a_10_nm_film_percent": 26, "width_of_hyperbolic_range_eV": 0.1, "absorption_of_a_small_sphere_in_water_um2_per_um3": {"400 to 700 nm": 15, "700 to 1350 nm": 4.5}, "mean_interband_ε2_from_800_to_2500_nm": 29}, "structure": {"cell": {"a": 7.676, "c": 3.614}, "sites": [["Hf", "3f", 0.3988, 0, 0], ["Hf", "3g", 0.7604, 0, 0.5], ["Ni", "1a", 0, 0, 0], ["Sb", "2d", "1/3", "2/3", 0.5]], "relaxed_in": "r²SCAN", "starting_structure": "a calculated one from the Materials Project"}, "ground_state": {"method": "r²SCAN", "program": "dft", "energy_above_hull_meV_per_atom": 0, "magnetic_order": "none"}, "notes_on_the_results": {"notes": ["The free electrons' plasma energy is 3.34 eV (1.4 across c and 5.4 along c). The plasmon is given for light polarised along c, where the crystal conducts best. That polarisation's ε₁ first rises through zero at 1.09 eV, but with an ε₂ of 18 that is too damped to count as a plasmon. The lowest zero that is sharp, or has little loss, is the plasmon at 18.23 eV.", "Up to 8 eV, the mean ε₂ of the transitions between bands has a local peak of 33 at 0.7 eV. For light polarised along c, the ε₂ of the transitions between bands is already over 1 at 0.3 eV, the lowest energy that is looked at, so no onset is given. A clear window, in which it stays under 1 just above the plasmon, is looked for only where the plasmon lies under 5 eV.", "At 633 nm, by axis, ε is 1.0 + 18i across c and −2.5 + 20i along c. Depending on the polarisation, it reflects 51% across c and 56% along c, a contrast of 5 points.", "The absorption of a small sphere of it in water has no strong, clear peak between 0.5 and 5 eV, but rises to 46 μm² per μm³ by 5 eV. The sphere's plasmon needs ε₁ near −3.5 and a small ε₂.", "From 0.50 eV to 0.60 eV the crystal is hyperbolic: ε₁ is negative for one polarisation and positive for another, and in both larger in size than ε₂. The loss matters least at 0.56 eV, where ε is 38 + 34i across c and −62 + 29i along c. Its lower end is set by the positive ε₁, and just beyond it ε is 33 + 34i across c. Its upper end is set by the positive ε₁, and just beyond it ε is 38 + 39i across c.", "Its free electrons move almost only along one direction. Such a metal often opens a gap by a Peierls distortion, which needs a larger cell or less symmetry than the relaxation allows."]}, "run_times": {"this_property": ["r²SCAN single point with independent-particle optics (9 atoms, 432 k-points, 89 empty bands): 46 min on 4 vCPUs (AMD EPYC)."]}}